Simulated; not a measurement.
{"series": "N atoms in place of O in amorphous InGaZnO₄", "what_changes": "the rate at which its melt was cooled, of whose effect the cells' later ageing undoes a part", "about": "These values are gathered from the members' own records, and the series may have further members that aren't given here. A pair of members is compared in the methods that have both. The methods disagree on it if two put it in opposite orders, each by more than any stated margin, and it's otherwise too close to tell if one is within that margin. Signs are counted likewise. A percentage is null where the mean size is within the margin. Agreement between methods doesn't show that they're right.", "quantities": [{"quantity": "the mean over sites of the level (+1/−1) from the conduction edge, in eV", "methods_and_checks": ["Plane-wave PAW DFT in our DFT code, in periodic amorphous cells of about 72 metal atoms that a learned potential quenched and r²SCAN relaxed. r²SCAN found the structures, and the hybrids are single points there. DD-PBE0 has 1/ε∞ of exact exchange, and HISS is a double range-separated hybrid. Each site is an O that was chosen at random, apart from its cell's others. \"HSE06, relaxed\" is no single point, but has each structure converged again in HSE06. At each charge DFT relaxed starting structures about the site. Where a first round of those gave a form of the wanted sort, with an even number of electrons, a learned potential proposed more. The lowest form of that sort was taken, which needn't be the lowest in the cell. Where hops were searched, it then settled, step by step, into any lower minimum that it reaches with its charge kept, either over less than 0.2 eV or, if that minimum is no hop away, by a way no higher than its lowest hop. The film wasn't annealed about it. At −1 it's the ion N³⁻ at the chosen O's site, or within 2.5 Å of it. At 0 that N has one hole, and at +1 it's bonded to a neighbouring O, wherever the two then lie. A lone N with two holes, or one that is bonded to several O, wasn't searched. A single hole counts as trapped if two atoms have at least 0.45 of its spin in r²SCAN, by Hirshfeld's moments. r²SCAN tends to spread a hole, and to distort the film too little about it. It may find none where a hybrid would, and the hybrids' single points may bind one too weakly. That, or a missed form, would make the correlation energy U too low. A formation energy has the Fermi level at the same method's conduction edge, counts N from ½N₂ and O from ½O₂ at rest, and has Kumagai and Oba's correction for a charge's images. A level (q/q′) is the Fermi level at which those charges' lowest forms tie. Unless they say otherwise, levels are counted from the same method's conduction edge in the perfect cell, with its atoms at rest, so a positive one is in the band. The valence edge is that cell's highest filled level, and a level under it means that the holes would rather be in the band. Two charges' forms may lie at different places, and what is calculated from both then includes the energy of that move. A site that has no such form, as one that traps nothing, has no value. Two sites that lead to one form count once. The methods share their sites, so they can agree on a difference that is only the sites' scatter. At 30 sites of ten such defects in three compositions, r²SCAN's search was repeated with up to twice the starts and other random shakes. Of their 55 forms, 51 kept their energy within 0.05 eV. The other four differed by 0.3 to 0.5 eV (20 to 35% of r²SCAN's mean gap), two each way, so a search can miss a lower form. In cells four times as large, relaxed again in r²SCAN at the lower cutoff and with no new search, 55 formation energies moved by 0.13 eV, and 39 levels by 0.12 (root mean squares; both about 9% of that gap). Those of charged added O, of two holes and of two trapped electrons moved by up to 0.5. At the same structures, 16 r²SCAN levels differed in VASP by 0.04 eV, and 47 formation energies by 0.08 (root mean squares; 3 and 6% of that gap). From each method's conduction edge, 27 two-electron levels of added O, and of N, F or Cl in an O's place, lay on average 0.60 eV higher in r²SCAN than in the RPA with G₀W₀'s edge, and 0.42 higher in HSE06 (20 and 14% of G₀W₀'s gap). DD-PBE0's and HISS's differed from the RPA's by 2 and 4% of it (root mean squares). No energy or level of this defect in an amorphous film was compared with a measurement, so those and their trends with composition are unchecked. In crystals, the enthalpies of making Zn₃N₂, GaN and InN from their metals' oxides and N₂, with O₂ given off, were compared with measured ones, at 298 K and with r²SCAN's harmonic modes. HSE06's were 8% too low (0.39 eV for each N; a root mean square), which misses our bar of 0.2 eV, DD-PBE0's 8%, r²SCAN's 6% and HISS's 3%. HSE06's changes between metals were off by 22% of the measured changes, within our bar of 50%. In crystalline ZnO, the (0/−1) level's depth under the conduction edge was compared with a measured optical threshold. HSE06's was 45% too shallow (0.95 eV), which misses our bar of 0.3 eV, r²SCAN's 72%, DD-PBE0's 30% and HISS's 27%, though a threshold can overstate a level's depth. There HSE06 puts most of the neutral form's hole on N, as is observed. The level's change between oxides is unchecked. HSE06's gap of amorphous InGaZnO₄ is 21% under measured ones, and DD-PBE0's and HISS's are 8 to 9% over."], "members": [{"member": "cooled at 3 K/ps", "note": "Over 14 of 16 sites, with a standard error of about 0.06.", "r²SCAN": -0.75, "HSE06": -0.94, "DD-PBE0": -1.35, "HISS": -1.36, "HSE06, relaxed": -0.97}, {"member": "cooled at 10 K/ps", "note": "Over 31 of 32 sites, with a standard error of about 0.04.", "r²SCAN": -0.74, "HSE06": -0.93, "DD-PBE0": -1.34, "HISS": -1.34, "HSE06, relaxed": -0.96}, {"member": "cooled at 270 K/ps", "note": "Over 16 of 16 sites, with a standard error of about 0.07.", "r²SCAN": -0.66, "HSE06": -0.85, "DD-PBE0": -1.28, "HISS": -1.28, "HSE06, relaxed": -0.88}], "agreement": {"margin": 0.1, "all methods": {"on_each_member's_sign": {"agree": 3, "disagree": 0}, "on_each_pair's_order": {"agree": 0, "disagree": 0, "too_close_to_tell": 3}}, "HSE06 against r²SCAN": {"on_each_member's_sign": {"agree": 3, "disagree": 0}, "on_each_pair's_order": {"agree": 0, "disagree": 0, "too_close_to_tell": 3}, "mean_difference": -0.19, "mean_absolute_difference_as_percent_of_the_mean_size": 26.5, "mean_absolute_difference_in_changes_between_members_as_percent_of_their_mean_size": null}, "DD-PBE0 against r²SCAN": {"on_each_member's_sign": {"agree": 3, "disagree": 0}, "on_each_pair's_order": {"agree": 0, "disagree": 0, "too_close_to_tell": 3}, "mean_difference": -0.607, "mean_absolute_difference_as_percent_of_the_mean_size": 84.7, "mean_absolute_difference_in_changes_between_members_as_percent_of_their_mean_size": null}, "HISS against r²SCAN": {"on_each_member's_sign": {"agree": 3, "disagree": 0}, "on_each_pair's_order": {"agree": 0, "disagree": 0, "too_close_to_tell": 3}, "mean_difference": -0.61, "mean_absolute_difference_as_percent_of_the_mean_size": 85.1, "mean_absolute_difference_in_changes_between_members_as_percent_of_their_mean_size": null}, "HSE06, relaxed against r²SCAN": {"on_each_member's_sign": {"agree": 3, "disagree": 0}, "on_each_pair's_order": {"agree": 0, "disagree": 0, "too_close_to_tell": 3}, "mean_difference": -0.22, "mean_absolute_difference_as_percent_of_the_mean_size": 30.7, "mean_absolute_difference_in_changes_between_members_as_percent_of_their_mean_size": null}}}, {"quantity": "the mean over sites of the level (+1/0) from the conduction edge, in eV", "methods_and_checks": ["Plane-wave PAW DFT in our DFT code, in periodic amorphous cells of about 72 metal atoms that a learned potential quenched and r²SCAN relaxed. r²SCAN found the structures, and the hybrids are single points there. DD-PBE0 has 1/ε∞ of exact exchange, and HISS is a double range-separated hybrid. Each site is an O that was chosen at random, apart from its cell's others. \"HSE06, relaxed\" is no single point, but has each structure converged again in HSE06. At each charge DFT relaxed starting structures about the site. Where a first round of those gave a form of the wanted sort, with an even number of electrons, a learned potential proposed more. The lowest form of that sort was taken, which needn't be the lowest in the cell. Where hops were searched, it then settled, step by step, into any lower minimum that it reaches with its charge kept, either over less than 0.2 eV or, if that minimum is no hop away, by a way no higher than its lowest hop. The film wasn't annealed about it. At −1 it's the ion N³⁻ at the chosen O's site, or within 2.5 Å of it. At 0 that N has one hole, and at +1 it's bonded to a neighbouring O, wherever the two then lie. A lone N with two holes, or one that is bonded to several O, wasn't searched. A single hole counts as trapped if two atoms have at least 0.45 of its spin in r²SCAN, by Hirshfeld's moments. r²SCAN tends to spread a hole, and to distort the film too little about it. It may find none where a hybrid would, and the hybrids' single points may bind one too weakly. That, or a missed form, would make the correlation energy U too low. A formation energy has the Fermi level at the same method's conduction edge, counts N from ½N₂ and O from ½O₂ at rest, and has Kumagai and Oba's correction for a charge's images. A level (q/q′) is the Fermi level at which those charges' lowest forms tie. Unless they say otherwise, levels are counted from the same method's conduction edge in the perfect cell, with its atoms at rest, so a positive one is in the band. The valence edge is that cell's highest filled level, and a level under it means that the holes would rather be in the band. Two charges' forms may lie at different places, and what is calculated from both then includes the energy of that move. A site that has no such form, as one that traps nothing, has no value. Two sites that lead to one form count once. The methods share their sites, so they can agree on a difference that is only the sites' scatter. At 30 sites of ten such defects in three compositions, r²SCAN's search was repeated with up to twice the starts and other random shakes. Of their 55 forms, 51 kept their energy within 0.05 eV. The other four differed by 0.3 to 0.5 eV (20 to 35% of r²SCAN's mean gap), two each way, so a search can miss a lower form. In cells four times as large, relaxed again in r²SCAN at the lower cutoff and with no new search, 55 formation energies moved by 0.13 eV, and 39 levels by 0.12 (root mean squares; both about 9% of that gap). Those of charged added O, of two holes and of two trapped electrons moved by up to 0.5. At the same structures, 16 r²SCAN levels differed in VASP by 0.04 eV, and 47 formation energies by 0.08 (root mean squares; 3 and 6% of that gap). From each method's conduction edge, 27 two-electron levels of added O, and of N, F or Cl in an O's place, lay on average 0.60 eV higher in r²SCAN than in the RPA with G₀W₀'s edge, and 0.42 higher in HSE06 (20 and 14% of G₀W₀'s gap). DD-PBE0's and HISS's differed from the RPA's by 2 and 4% of it (root mean squares). No energy or level of this defect in an amorphous film was compared with a measurement, so those and their trends with composition are unchecked. In crystals, the enthalpies of making Zn₃N₂, GaN and InN from their metals' oxides and N₂, with O₂ given off, were compared with measured ones, at 298 K and with r²SCAN's harmonic modes. HSE06's were 8% too low (0.39 eV for each N; a root mean square), which misses our bar of 0.2 eV, DD-PBE0's 8%, r²SCAN's 6% and HISS's 3%. HSE06's changes between metals were off by 22% of the measured changes, within our bar of 50%. In crystalline ZnO, the (0/−1) level's depth under the conduction edge was compared with a measured optical threshold. HSE06's was 45% too shallow (0.95 eV), which misses our bar of 0.3 eV, r²SCAN's 72%, DD-PBE0's 30% and HISS's 27%, though a threshold can overstate a level's depth. There HSE06 puts most of the neutral form's hole on N, as is observed. The level's change between oxides is unchecked. HSE06's gap of amorphous InGaZnO₄ is 21% under measured ones, and DD-PBE0's and HISS's are 8 to 9% over."], "members": [{"member": "cooled at 3 K/ps", "note": "Over 14 of 16 sites, with a standard error of about 0.08.", "r²SCAN": -0.87, "HSE06": -0.92, "DD-PBE0": -1.35, "HISS": -1.48, "HSE06, relaxed": -0.95}, {"member": "cooled at 10 K/ps", "note": "Over 31 of 32 sites, with a standard error of about 0.07.", "r²SCAN": -0.95, "HSE06": -1.0, "DD-PBE0": -1.43, "HISS": -1.54, "HSE06, relaxed": -1.03}, {"member": "cooled at 270 K/ps", "note": "Over 16 of 16 sites, with a standard error of about 0.10.", "r²SCAN": -0.74, "HSE06": -0.77, "DD-PBE0": -1.22, "HISS": -1.34, "HSE06, relaxed": -0.8}], "agreement": {"margin": 0.14, "all methods": {"on_each_member's_sign": {"agree": 3, "disagree": 0}, "on_each_pair's_order": {"agree": 1, "disagree": 0, "too_close_to_tell": 2}}, "HSE06 against r²SCAN": {"on_each_member's_sign": {"agree": 3, "disagree": 0}, "on_each_pair's_order": {"agree": 1, "disagree": 0, "too_close_to_tell": 2}, "mean_difference": -0.0433, "mean_absolute_difference_as_percent_of_the_mean_size": 5.1, "mean_absolute_difference_in_changes_between_members_as_percent_of_their_mean_size": null}, "DD-PBE0 against r²SCAN": {"on_each_member's_sign": {"agree": 3, "disagree": 0}, "on_each_pair's_order": {"agree": 1, "disagree": 0, "too_close_to_tell": 2}, "mean_difference": -0.48, "mean_absolute_difference_as_percent_of_the_mean_size": 56.2, "mean_absolute_difference_in_changes_between_members_as_percent_of_their_mean_size": null}, "HISS against r²SCAN": {"on_each_member's_sign": {"agree": 3, "disagree": 0}, "on_each_pair's_order": {"agree": 1, "disagree": 0, "too_close_to_tell": 2}, "mean_difference": -0.6, "mean_absolute_difference_as_percent_of_the_mean_size": 70.3, "mean_absolute_difference_in_changes_between_members_as_percent_of_their_mean_size": null}, "HSE06, relaxed against r²SCAN": {"on_each_member's_sign": {"agree": 3, "disagree": 0}, "on_each_pair's_order": {"agree": 1, "disagree": 0, "too_close_to_tell": 2}, "mean_difference": -0.0733, "mean_absolute_difference_as_percent_of_the_mean_size": 8.6, "mean_absolute_difference_in_changes_between_members_as_percent_of_their_mean_size": null}}}, {"quantity": "the mean over sites of the level (0/−1) from the conduction edge, in eV", "methods_and_checks": ["Plane-wave PAW DFT in our DFT code, in periodic amorphous cells of about 72 metal atoms that a learned potential quenched and r²SCAN relaxed. r²SCAN found the structures, and the hybrids are single points there. DD-PBE0 has 1/ε∞ of exact exchange, and HISS is a double range-separated hybrid. Each site is an O that was chosen at random, apart from its cell's others. \"HSE06, relaxed\" is no single point, but has each structure converged again in HSE06. At each charge DFT relaxed starting structures about the site. Where a first round of those gave a form of the wanted sort, with an even number of electrons, a learned potential proposed more. The lowest form of that sort was taken, which needn't be the lowest in the cell. Where hops were searched, it then settled, step by step, into any lower minimum that it reaches with its charge kept, either over less than 0.2 eV or, if that minimum is no hop away, by a way no higher than its lowest hop. The film wasn't annealed about it. At −1 it's the ion N³⁻ at the chosen O's site, or within 2.5 Å of it. At 0 that N has one hole, and at +1 it's bonded to a neighbouring O, wherever the two then lie. A lone N with two holes, or one that is bonded to several O, wasn't searched. A single hole counts as trapped if two atoms have at least 0.45 of its spin in r²SCAN, by Hirshfeld's moments. r²SCAN tends to spread a hole, and to distort the film too little about it. It may find none where a hybrid would, and the hybrids' single points may bind one too weakly. That, or a missed form, would make the correlation energy U too low. A formation energy has the Fermi level at the same method's conduction edge, counts N from ½N₂ and O from ½O₂ at rest, and has Kumagai and Oba's correction for a charge's images. A level (q/q′) is the Fermi level at which those charges' lowest forms tie. Unless they say otherwise, levels are counted from the same method's conduction edge in the perfect cell, with its atoms at rest, so a positive one is in the band. The valence edge is that cell's highest filled level, and a level under it means that the holes would rather be in the band. Two charges' forms may lie at different places, and what is calculated from both then includes the energy of that move. A site that has no such form, as one that traps nothing, has no value. Two sites that lead to one form count once. The methods share their sites, so they can agree on a difference that is only the sites' scatter. At 30 sites of ten such defects in three compositions, r²SCAN's search was repeated with up to twice the starts and other random shakes. Of their 55 forms, 51 kept their energy within 0.05 eV. The other four differed by 0.3 to 0.5 eV (20 to 35% of r²SCAN's mean gap), two each way, so a search can miss a lower form. In cells four times as large, relaxed again in r²SCAN at the lower cutoff and with no new search, 55 formation energies moved by 0.13 eV, and 39 levels by 0.12 (root mean squares; both about 9% of that gap). Those of charged added O, of two holes and of two trapped electrons moved by up to 0.5. At the same structures, 16 r²SCAN levels differed in VASP by 0.04 eV, and 47 formation energies by 0.08 (root mean squares; 3 and 6% of that gap). From each method's conduction edge, 27 two-electron levels of added O, and of N, F or Cl in an O's place, lay on average 0.60 eV higher in r²SCAN than in the RPA with G₀W₀'s edge, and 0.42 higher in HSE06 (20 and 14% of G₀W₀'s gap). DD-PBE0's and HISS's differed from the RPA's by 2 and 4% of it (root mean squares). No energy or level of this defect in an amorphous film was compared with a measurement, so those and their trends with composition are unchecked. In crystals, the enthalpies of making Zn₃N₂, GaN and InN from their metals' oxides and N₂, with O₂ given off, were compared with measured ones, at 298 K and with r²SCAN's harmonic modes. HSE06's were 8% too low (0.39 eV for each N; a root mean square), which misses our bar of 0.2 eV, DD-PBE0's 8%, r²SCAN's 6% and HISS's 3%. HSE06's changes between metals were off by 22% of the measured changes, within our bar of 50%. In crystalline ZnO, the (0/−1) level's depth under the conduction edge was compared with a measured optical threshold. HSE06's was 45% too shallow (0.95 eV), which misses our bar of 0.3 eV, r²SCAN's 72%, DD-PBE0's 30% and HISS's 27%, though a threshold can overstate a level's depth. There HSE06 puts most of the neutral form's hole on N, as is observed. The level's change between oxides is unchecked. HSE06's gap of amorphous InGaZnO₄ is 21% under measured ones, and DD-PBE0's and HISS's are 8 to 9% over."], "members": [{"member": "cooled at 3 K/ps", "note": "Over 16 of 16 sites, with a standard error of about 0.08.", "r²SCAN": -0.63, "HSE06": -0.97, "DD-PBE0": -1.35, "HISS": -1.25, "HSE06, relaxed": -0.99}, {"member": "cooled at 10 K/ps", "note": "Over 32 of 32 sites, with a standard error of about 0.06.", "r²SCAN": -0.51, "HSE06": -0.84, "DD-PBE0": -1.23, "HISS": -1.12, "HSE06, relaxed": -0.87}, {"member": "cooled at 270 K/ps", "note": "Over 16 of 16 sites, with a standard error of about 0.10.", "r²SCAN": -0.58, "HSE06": -0.93, "DD-PBE0": -1.34, "HISS": -1.23, "HSE06, relaxed": -0.96}], "agreement": {"margin": 0.14, "all methods": {"on_each_member's_sign": {"agree": 3, "disagree": 0}, "on_each_pair's_order": {"agree": 0, "disagree": 0, "too_close_to_tell": 3}}, "HSE06 against r²SCAN": {"on_each_member's_sign": {"agree": 3, "disagree": 0}, "on_each_pair's_order": {"agree": 0, "disagree": 0, "too_close_to_tell": 3}, "mean_difference": -0.34, "mean_absolute_difference_as_percent_of_the_mean_size": 59.3, "mean_absolute_difference_in_changes_between_members_as_percent_of_their_mean_size": null}, "DD-PBE0 against r²SCAN": {"on_each_member's_sign": {"agree": 3, "disagree": 0}, "on_each_pair's_order": {"agree": 0, "disagree": 0, "too_close_to_tell": 3}, "mean_difference": -0.733, "mean_absolute_difference_as_percent_of_the_mean_size": 127.9, "mean_absolute_difference_in_changes_between_members_as_percent_of_their_mean_size": null}, "HISS against r²SCAN": {"on_each_member's_sign": {"agree": 3, "disagree": 0}, "on_each_pair's_order": {"agree": 0, "disagree": 0, "too_close_to_tell": 3}, "mean_difference": -0.627, "mean_absolute_difference_as_percent_of_the_mean_size": 109.3, "mean_absolute_difference_in_changes_between_members_as_percent_of_their_mean_size": null}, "HSE06, relaxed against r²SCAN": {"on_each_member's_sign": {"agree": 3, "disagree": 0}, "on_each_pair's_order": {"agree": 0, "disagree": 0, "too_close_to_tell": 3}, "mean_difference": -0.367, "mean_absolute_difference_as_percent_of_the_mean_size": 64.0, "mean_absolute_difference_in_changes_between_members_as_percent_of_their_mean_size": null}}}, {"quantity": "the mean over sites of the level (+1/−1) over the valence edge, in eV", "methods_and_checks": ["Plane-wave PAW DFT in our DFT code, in periodic amorphous cells of about 72 metal atoms that a learned potential quenched and r²SCAN relaxed. r²SCAN found the structures, and the hybrids are single points there. DD-PBE0 has 1/ε∞ of exact exchange, and HISS is a double range-separated hybrid. Each site is an O that was chosen at random, apart from its cell's others. \"HSE06, relaxed\" is no single point, but has each structure converged again in HSE06. At each charge DFT relaxed starting structures about the site. Where a first round of those gave a form of the wanted sort, with an even number of electrons, a learned potential proposed more. The lowest form of that sort was taken, which needn't be the lowest in the cell. Where hops were searched, it then settled, step by step, into any lower minimum that it reaches with its charge kept, either over less than 0.2 eV or, if that minimum is no hop away, by a way no higher than its lowest hop. The film wasn't annealed about it. At −1 it's the ion N³⁻ at the chosen O's site, or within 2.5 Å of it. At 0 that N has one hole, and at +1 it's bonded to a neighbouring O, wherever the two then lie. A lone N with two holes, or one that is bonded to several O, wasn't searched. A single hole counts as trapped if two atoms have at least 0.45 of its spin in r²SCAN, by Hirshfeld's moments. r²SCAN tends to spread a hole, and to distort the film too little about it. It may find none where a hybrid would, and the hybrids' single points may bind one too weakly. That, or a missed form, would make the correlation energy U too low. A formation energy has the Fermi level at the same method's conduction edge, counts N from ½N₂ and O from ½O₂ at rest, and has Kumagai and Oba's correction for a charge's images. A level (q/q′) is the Fermi level at which those charges' lowest forms tie. Unless they say otherwise, levels are counted from the same method's conduction edge in the perfect cell, with its atoms at rest, so a positive one is in the band. The valence edge is that cell's highest filled level, and a level under it means that the holes would rather be in the band. Two charges' forms may lie at different places, and what is calculated from both then includes the energy of that move. A site that has no such form, as one that traps nothing, has no value. Two sites that lead to one form count once. The methods share their sites, so they can agree on a difference that is only the sites' scatter. At 30 sites of ten such defects in three compositions, r²SCAN's search was repeated with up to twice the starts and other random shakes. Of their 55 forms, 51 kept their energy within 0.05 eV. The other four differed by 0.3 to 0.5 eV (20 to 35% of r²SCAN's mean gap), two each way, so a search can miss a lower form. In cells four times as large, relaxed again in r²SCAN at the lower cutoff and with no new search, 55 formation energies moved by 0.13 eV, and 39 levels by 0.12 (root mean squares; both about 9% of that gap). Those of charged added O, of two holes and of two trapped electrons moved by up to 0.5. At the same structures, 16 r²SCAN levels differed in VASP by 0.04 eV, and 47 formation energies by 0.08 (root mean squares; 3 and 6% of that gap). From each method's conduction edge, 27 two-electron levels of added O, and of N, F or Cl in an O's place, lay on average 0.60 eV higher in r²SCAN than in the RPA with G₀W₀'s edge, and 0.42 higher in HSE06 (20 and 14% of G₀W₀'s gap). DD-PBE0's and HISS's differed from the RPA's by 2 and 4% of it (root mean squares). No energy or level of this defect in an amorphous film was compared with a measurement, so those and their trends with composition are unchecked. In crystals, the enthalpies of making Zn₃N₂, GaN and InN from their metals' oxides and N₂, with O₂ given off, were compared with measured ones, at 298 K and with r²SCAN's harmonic modes. HSE06's were 8% too low (0.39 eV for each N; a root mean square), which misses our bar of 0.2 eV, DD-PBE0's 8%, r²SCAN's 6% and HISS's 3%. HSE06's changes between metals were off by 22% of the measured changes, within our bar of 50%. In crystalline ZnO, the (0/−1) level's depth under the conduction edge was compared with a measured optical threshold. HSE06's was 45% too shallow (0.95 eV), which misses our bar of 0.3 eV, r²SCAN's 72%, DD-PBE0's 30% and HISS's 27%, though a threshold can overstate a level's depth. There HSE06 puts most of the neutral form's hole on N, as is observed. The level's change between oxides is unchecked. HSE06's gap of amorphous InGaZnO₄ is 21% under measured ones, and DD-PBE0's and HISS's are 8 to 9% over."], "members": [{"member": "cooled at 3 K/ps", "note": "Over 14 of 16 sites, with a standard error of about 0.06.", "r²SCAN": 0.72, "HSE06": 1.65, "DD-PBE0": 2.19, "HISS": 2.16, "HSE06, relaxed": 1.68}, {"member": "cooled at 10 K/ps", "note": "Over 31 of 32 sites, with a standard error of about 0.04.", "r²SCAN": 0.63, "HSE06": 1.56, "DD-PBE0": 2.09, "HISS": 2.05, "HSE06, relaxed": 1.58}, {"member": "cooled at 270 K/ps", "note": "Over 16 of 16 sites, with a standard error of about 0.07.", "r²SCAN": 0.67, "HSE06": 1.59, "DD-PBE0": 2.15, "HISS": 2.06, "HSE06, relaxed": 1.62}], "agreement": {"margin": 0.1, "all methods": {"on_each_member's_sign": {"agree": 3, "disagree": 0}, "on_each_pair's_order": {"agree": 0, "disagree": 0, "too_close_to_tell": 3}}, "HSE06 against r²SCAN": {"on_each_member's_sign": {"agree": 3, "disagree": 0}, "on_each_pair's_order": {"agree": 0, "disagree": 0, "too_close_to_tell": 3}, "mean_difference": 0.927, "mean_absolute_difference_as_percent_of_the_mean_size": 137.6, "mean_absolute_difference_in_changes_between_members_as_percent_of_their_mean_size": null}, "DD-PBE0 against r²SCAN": {"on_each_member's_sign": {"agree": 3, "disagree": 0}, "on_each_pair's_order": {"agree": 0, "disagree": 0, "too_close_to_tell": 3}, "mean_difference": 1.47, "mean_absolute_difference_as_percent_of_the_mean_size": 218.3, "mean_absolute_difference_in_changes_between_members_as_percent_of_their_mean_size": null}, "HISS against r²SCAN": {"on_each_member's_sign": {"agree": 3, "disagree": 0}, "on_each_pair's_order": {"agree": 0, "disagree": 0, "too_close_to_tell": 3}, "mean_difference": 1.42, "mean_absolute_difference_as_percent_of_the_mean_size": 210.4, "mean_absolute_difference_in_changes_between_members_as_percent_of_their_mean_size": null}, "HSE06, relaxed against r²SCAN": {"on_each_member's_sign": {"agree": 3, "disagree": 0}, "on_each_pair's_order": {"agree": 0, "disagree": 0, "too_close_to_tell": 3}, "mean_difference": 0.953, "mean_absolute_difference_as_percent_of_the_mean_size": 141.6, "mean_absolute_difference_in_changes_between_members_as_percent_of_their_mean_size": null}}}, {"quantity": "the mean over sites of the level (+1/0) over the valence edge, in eV", "methods_and_checks": ["Plane-wave PAW DFT in our DFT code, in periodic amorphous cells of about 72 metal atoms that a learned potential quenched and r²SCAN relaxed. r²SCAN found the structures, and the hybrids are single points there. DD-PBE0 has 1/ε∞ of exact exchange, and HISS is a double range-separated hybrid. Each site is an O that was chosen at random, apart from its cell's others. \"HSE06, relaxed\" is no single point, but has each structure converged again in HSE06. At each charge DFT relaxed starting structures about the site. Where a first round of those gave a form of the wanted sort, with an even number of electrons, a learned potential proposed more. The lowest form of that sort was taken, which needn't be the lowest in the cell. Where hops were searched, it then settled, step by step, into any lower minimum that it reaches with its charge kept, either over less than 0.2 eV or, if that minimum is no hop away, by a way no higher than its lowest hop. The film wasn't annealed about it. At −1 it's the ion N³⁻ at the chosen O's site, or within 2.5 Å of it. At 0 that N has one hole, and at +1 it's bonded to a neighbouring O, wherever the two then lie. A lone N with two holes, or one that is bonded to several O, wasn't searched. A single hole counts as trapped if two atoms have at least 0.45 of its spin in r²SCAN, by Hirshfeld's moments. r²SCAN tends to spread a hole, and to distort the film too little about it. It may find none where a hybrid would, and the hybrids' single points may bind one too weakly. That, or a missed form, would make the correlation energy U too low. A formation energy has the Fermi level at the same method's conduction edge, counts N from ½N₂ and O from ½O₂ at rest, and has Kumagai and Oba's correction for a charge's images. A level (q/q′) is the Fermi level at which those charges' lowest forms tie. Unless they say otherwise, levels are counted from the same method's conduction edge in the perfect cell, with its atoms at rest, so a positive one is in the band. The valence edge is that cell's highest filled level, and a level under it means that the holes would rather be in the band. Two charges' forms may lie at different places, and what is calculated from both then includes the energy of that move. A site that has no such form, as one that traps nothing, has no value. Two sites that lead to one form count once. The methods share their sites, so they can agree on a difference that is only the sites' scatter. At 30 sites of ten such defects in three compositions, r²SCAN's search was repeated with up to twice the starts and other random shakes. Of their 55 forms, 51 kept their energy within 0.05 eV. The other four differed by 0.3 to 0.5 eV (20 to 35% of r²SCAN's mean gap), two each way, so a search can miss a lower form. In cells four times as large, relaxed again in r²SCAN at the lower cutoff and with no new search, 55 formation energies moved by 0.13 eV, and 39 levels by 0.12 (root mean squares; both about 9% of that gap). Those of charged added O, of two holes and of two trapped electrons moved by up to 0.5. At the same structures, 16 r²SCAN levels differed in VASP by 0.04 eV, and 47 formation energies by 0.08 (root mean squares; 3 and 6% of that gap). From each method's conduction edge, 27 two-electron levels of added O, and of N, F or Cl in an O's place, lay on average 0.60 eV higher in r²SCAN than in the RPA with G₀W₀'s edge, and 0.42 higher in HSE06 (20 and 14% of G₀W₀'s gap). DD-PBE0's and HISS's differed from the RPA's by 2 and 4% of it (root mean squares). No energy or level of this defect in an amorphous film was compared with a measurement, so those and their trends with composition are unchecked. In crystals, the enthalpies of making Zn₃N₂, GaN and InN from their metals' oxides and N₂, with O₂ given off, were compared with measured ones, at 298 K and with r²SCAN's harmonic modes. HSE06's were 8% too low (0.39 eV for each N; a root mean square), which misses our bar of 0.2 eV, DD-PBE0's 8%, r²SCAN's 6% and HISS's 3%. HSE06's changes between metals were off by 22% of the measured changes, within our bar of 50%. In crystalline ZnO, the (0/−1) level's depth under the conduction edge was compared with a measured optical threshold. HSE06's was 45% too shallow (0.95 eV), which misses our bar of 0.3 eV, r²SCAN's 72%, DD-PBE0's 30% and HISS's 27%, though a threshold can overstate a level's depth. There HSE06 puts most of the neutral form's hole on N, as is observed. The level's change between oxides is unchecked. HSE06's gap of amorphous InGaZnO₄ is 21% under measured ones, and DD-PBE0's and HISS's are 8 to 9% over."], "members": [{"member": "cooled at 3 K/ps", "note": "Over 14 of 16 sites, with a standard error of about 0.08.", "r²SCAN": 0.6, "HSE06": 1.67, "DD-PBE0": 2.18, "HISS": 2.04, "HSE06, relaxed": 1.7}, {"member": "cooled at 10 K/ps", "note": "Over 31 of 32 sites, with a standard error of about 0.08.", "r²SCAN": 0.42, "HSE06": 1.49, "DD-PBE0": 2.0, "HISS": 1.85, "HSE06, relaxed": 1.51}, {"member": "cooled at 270 K/ps", "note": "Over 16 of 16 sites, with a standard error of about 0.10.", "r²SCAN": 0.6, "HSE06": 1.67, "DD-PBE0": 2.2, "HISS": 2.0, "HSE06, relaxed": 1.7}], "agreement": {"margin": 0.14, "all methods": {"on_each_member's_sign": {"agree": 3, "disagree": 0}, "on_each_pair's_order": {"agree": 2, "disagree": 0, "too_close_to_tell": 1}}, "HSE06 against r²SCAN": {"on_each_member's_sign": {"agree": 3, "disagree": 0}, "on_each_pair's_order": {"agree": 2, "disagree": 0, "too_close_to_tell": 1}, "mean_difference": 1.07, "mean_absolute_difference_as_percent_of_the_mean_size": 198.1, "mean_absolute_difference_in_changes_between_members_as_percent_of_their_mean_size": null}, "DD-PBE0 against r²SCAN": {"on_each_member's_sign": {"agree": 3, "disagree": 0}, "on_each_pair's_order": {"agree": 2, "disagree": 0, "too_close_to_tell": 1}, "mean_difference": 1.59, "mean_absolute_difference_as_percent_of_the_mean_size": 293.8, "mean_absolute_difference_in_changes_between_members_as_percent_of_their_mean_size": null}, "HISS against r²SCAN": {"on_each_member's_sign": {"agree": 3, "disagree": 0}, "on_each_pair's_order": {"agree": 2, "disagree": 0, "too_close_to_tell": 1}, "mean_difference": 1.42, "mean_absolute_difference_as_percent_of_the_mean_size": 263.6, "mean_absolute_difference_in_changes_between_members_as_percent_of_their_mean_size": null}, "HSE06, relaxed against r²SCAN": {"on_each_member's_sign": {"agree": 3, "disagree": 0}, "on_each_pair's_order": {"agree": 2, "disagree": 0, "too_close_to_tell": 1}, "mean_difference": 1.1, "mean_absolute_difference_as_percent_of_the_mean_size": 203.1, "mean_absolute_difference_in_changes_between_members_as_percent_of_their_mean_size": null}}}, {"quantity": "the mean over sites of the level (0/−1) over the valence edge, in eV", "methods_and_checks": ["Plane-wave PAW DFT in our DFT code, in periodic amorphous cells of about 72 metal atoms that a learned potential quenched and r²SCAN relaxed. r²SCAN found the structures, and the hybrids are single points there. DD-PBE0 has 1/ε∞ of exact exchange, and HISS is a double range-separated hybrid. Each site is an O that was chosen at random, apart from its cell's others. \"HSE06, relaxed\" is no single point, but has each structure converged again in HSE06. At each charge DFT relaxed starting structures about the site. Where a first round of those gave a form of the wanted sort, with an even number of electrons, a learned potential proposed more. The lowest form of that sort was taken, which needn't be the lowest in the cell. Where hops were searched, it then settled, step by step, into any lower minimum that it reaches with its charge kept, either over less than 0.2 eV or, if that minimum is no hop away, by a way no higher than its lowest hop. The film wasn't annealed about it. At −1 it's the ion N³⁻ at the chosen O's site, or within 2.5 Å of it. At 0 that N has one hole, and at +1 it's bonded to a neighbouring O, wherever the two then lie. A lone N with two holes, or one that is bonded to several O, wasn't searched. A single hole counts as trapped if two atoms have at least 0.45 of its spin in r²SCAN, by Hirshfeld's moments. r²SCAN tends to spread a hole, and to distort the film too little about it. It may find none where a hybrid would, and the hybrids' single points may bind one too weakly. That, or a missed form, would make the correlation energy U too low. A formation energy has the Fermi level at the same method's conduction edge, counts N from ½N₂ and O from ½O₂ at rest, and has Kumagai and Oba's correction for a charge's images. A level (q/q′) is the Fermi level at which those charges' lowest forms tie. Unless they say otherwise, levels are counted from the same method's conduction edge in the perfect cell, with its atoms at rest, so a positive one is in the band. The valence edge is that cell's highest filled level, and a level under it means that the holes would rather be in the band. Two charges' forms may lie at different places, and what is calculated from both then includes the energy of that move. A site that has no such form, as one that traps nothing, has no value. Two sites that lead to one form count once. The methods share their sites, so they can agree on a difference that is only the sites' scatter. At 30 sites of ten such defects in three compositions, r²SCAN's search was repeated with up to twice the starts and other random shakes. Of their 55 forms, 51 kept their energy within 0.05 eV. The other four differed by 0.3 to 0.5 eV (20 to 35% of r²SCAN's mean gap), two each way, so a search can miss a lower form. In cells four times as large, relaxed again in r²SCAN at the lower cutoff and with no new search, 55 formation energies moved by 0.13 eV, and 39 levels by 0.12 (root mean squares; both about 9% of that gap). Those of charged added O, of two holes and of two trapped electrons moved by up to 0.5. At the same structures, 16 r²SCAN levels differed in VASP by 0.04 eV, and 47 formation energies by 0.08 (root mean squares; 3 and 6% of that gap). From each method's conduction edge, 27 two-electron levels of added O, and of N, F or Cl in an O's place, lay on average 0.60 eV higher in r²SCAN than in the RPA with G₀W₀'s edge, and 0.42 higher in HSE06 (20 and 14% of G₀W₀'s gap). DD-PBE0's and HISS's differed from the RPA's by 2 and 4% of it (root mean squares). No energy or level of this defect in an amorphous film was compared with a measurement, so those and their trends with composition are unchecked. In crystals, the enthalpies of making Zn₃N₂, GaN and InN from their metals' oxides and N₂, with O₂ given off, were compared with measured ones, at 298 K and with r²SCAN's harmonic modes. HSE06's were 8% too low (0.39 eV for each N; a root mean square), which misses our bar of 0.2 eV, DD-PBE0's 8%, r²SCAN's 6% and HISS's 3%. HSE06's changes between metals were off by 22% of the measured changes, within our bar of 50%. In crystalline ZnO, the (0/−1) level's depth under the conduction edge was compared with a measured optical threshold. HSE06's was 45% too shallow (0.95 eV), which misses our bar of 0.3 eV, r²SCAN's 72%, DD-PBE0's 30% and HISS's 27%, though a threshold can overstate a level's depth. There HSE06 puts most of the neutral form's hole on N, as is observed. The level's change between oxides is unchecked. HSE06's gap of amorphous InGaZnO₄ is 21% under measured ones, and DD-PBE0's and HISS's are 8 to 9% over."], "members": [{"member": "cooled at 3 K/ps", "note": "Over 16 of 16 sites, with a standard error of about 0.09.", "r²SCAN": 0.84, "HSE06": 1.63, "DD-PBE0": 2.19, "HISS": 2.27, "HSE06, relaxed": 1.66}, {"member": "cooled at 10 K/ps", "note": "Over 32 of 32 sites, with a standard error of about 0.06.", "r²SCAN": 0.86, "HSE06": 1.65, "DD-PBE0": 2.21, "HISS": 2.28, "HSE06, relaxed": 1.67}, {"member": "cooled at 270 K/ps", "note": "Over 16 of 16 sites, with a standard error of about 0.10.", "r²SCAN": 0.75, "HSE06": 1.51, "DD-PBE0": 2.09, "HISS": 2.12, "HSE06, relaxed": 1.54}], "agreement": {"margin": 0.14, "all methods": {"on_each_member's_sign": {"agree": 3, "disagree": 0}, "on_each_pair's_order": {"agree": 0, "disagree": 0, "too_close_to_tell": 3}}, "HSE06 against r²SCAN": {"on_each_member's_sign": {"agree": 3, "disagree": 0}, "on_each_pair's_order": {"agree": 0, "disagree": 0, "too_close_to_tell": 3}, "mean_difference": 0.78, "mean_absolute_difference_as_percent_of_the_mean_size": 95.5, "mean_absolute_difference_in_changes_between_members_as_percent_of_their_mean_size": null}, "DD-PBE0 against r²SCAN": {"on_each_member's_sign": {"agree": 3, "disagree": 0}, "on_each_pair's_order": {"agree": 0, "disagree": 0, "too_close_to_tell": 3}, "mean_difference": 1.35, "mean_absolute_difference_as_percent_of_the_mean_size": 164.9, "mean_absolute_difference_in_changes_between_members_as_percent_of_their_mean_size": null}, "HISS against r²SCAN": {"on_each_member's_sign": {"agree": 3, "disagree": 0}, "on_each_pair's_order": {"agree": 0, "disagree": 0, "too_close_to_tell": 3}, "mean_difference": 1.41, "mean_absolute_difference_as_percent_of_the_mean_size": 172.2, "mean_absolute_difference_in_changes_between_members_as_percent_of_their_mean_size": null}, "HSE06, relaxed against r²SCAN": {"on_each_member's_sign": {"agree": 3, "disagree": 0}, "on_each_pair's_order": {"agree": 0, "disagree": 0, "too_close_to_tell": 3}, "mean_difference": 0.807, "mean_absolute_difference_as_percent_of_the_mean_size": 98.8, "mean_absolute_difference_in_changes_between_members_as_percent_of_their_mean_size": null}}}, {"quantity": "the mean over sites of the correlation energy U, which is the second electron's level less the first's, in eV", "methods_and_checks": ["Plane-wave PAW DFT in our DFT code, in periodic amorphous cells of about 72 metal atoms that a learned potential quenched and r²SCAN relaxed. r²SCAN found the structures, and the hybrids are single points there. DD-PBE0 has 1/ε∞ of exact exchange, and HISS is a double range-separated hybrid. Each site is an O that was chosen at random, apart from its cell's others. \"HSE06, relaxed\" is no single point, but has each structure converged again in HSE06. At each charge DFT relaxed starting structures about the site. Where a first round of those gave a form of the wanted sort, with an even number of electrons, a learned potential proposed more. The lowest form of that sort was taken, which needn't be the lowest in the cell. Where hops were searched, it then settled, step by step, into any lower minimum that it reaches with its charge kept, either over less than 0.2 eV or, if that minimum is no hop away, by a way no higher than its lowest hop. The film wasn't annealed about it. At −1 it's the ion N³⁻ at the chosen O's site, or within 2.5 Å of it. At 0 that N has one hole, and at +1 it's bonded to a neighbouring O, wherever the two then lie. A lone N with two holes, or one that is bonded to several O, wasn't searched. A single hole counts as trapped if two atoms have at least 0.45 of its spin in r²SCAN, by Hirshfeld's moments. r²SCAN tends to spread a hole, and to distort the film too little about it. It may find none where a hybrid would, and the hybrids' single points may bind one too weakly. That, or a missed form, would make the correlation energy U too low. A formation energy has the Fermi level at the same method's conduction edge, counts N from ½N₂ and O from ½O₂ at rest, and has Kumagai and Oba's correction for a charge's images. A level (q/q′) is the Fermi level at which those charges' lowest forms tie. Unless they say otherwise, levels are counted from the same method's conduction edge in the perfect cell, with its atoms at rest, so a positive one is in the band. The valence edge is that cell's highest filled level, and a level under it means that the holes would rather be in the band. Two charges' forms may lie at different places, and what is calculated from both then includes the energy of that move. A site that has no such form, as one that traps nothing, has no value. Two sites that lead to one form count once. The methods share their sites, so they can agree on a difference that is only the sites' scatter. At 30 sites of ten such defects in three compositions, r²SCAN's search was repeated with up to twice the starts and other random shakes. Of their 55 forms, 51 kept their energy within 0.05 eV. The other four differed by 0.3 to 0.5 eV (20 to 35% of r²SCAN's mean gap), two each way, so a search can miss a lower form. In cells four times as large, relaxed again in r²SCAN at the lower cutoff and with no new search, 55 formation energies moved by 0.13 eV, and 39 levels by 0.12 (root mean squares; both about 9% of that gap). Those of charged added O, of two holes and of two trapped electrons moved by up to 0.5. At the same structures, 16 r²SCAN levels differed in VASP by 0.04 eV, and 47 formation energies by 0.08 (root mean squares; 3 and 6% of that gap). From each method's conduction edge, 27 two-electron levels of added O, and of N, F or Cl in an O's place, lay on average 0.60 eV higher in r²SCAN than in the RPA with G₀W₀'s edge, and 0.42 higher in HSE06 (20 and 14% of G₀W₀'s gap). DD-PBE0's and HISS's differed from the RPA's by 2 and 4% of it (root mean squares). No energy or level of this defect in an amorphous film was compared with a measurement, so those and their trends with composition are unchecked. In crystals, the enthalpies of making Zn₃N₂, GaN and InN from their metals' oxides and N₂, with O₂ given off, were compared with measured ones, at 298 K and with r²SCAN's harmonic modes. HSE06's were 8% too low (0.39 eV for each N; a root mean square), which misses our bar of 0.2 eV, DD-PBE0's 8%, r²SCAN's 6% and HISS's 3%. HSE06's changes between metals were off by 22% of the measured changes, within our bar of 50%. In crystalline ZnO, the (0/−1) level's depth under the conduction edge was compared with a measured optical threshold. HSE06's was 45% too shallow (0.95 eV), which misses our bar of 0.3 eV, r²SCAN's 72%, DD-PBE0's 30% and HISS's 27%, though a threshold can overstate a level's depth. There HSE06 puts most of the neutral form's hole on N, as is observed. The level's change between oxides is unchecked. HSE06's gap of amorphous InGaZnO₄ is 21% under measured ones, and DD-PBE0's and HISS's are 8 to 9% over."], "members": [{"member": "cooled at 3 K/ps", "note": "Over 14 of 16 sites, with a standard error of about 0.14.", "r²SCAN": 0.25, "HSE06": -0.03, "DD-PBE0": 0.01, "HISS": 0.24, "HSE06, relaxed": -0.03}, {"member": "cooled at 10 K/ps", "note": "Over 31 of 32 sites, with a standard error of about 0.10.", "r²SCAN": 0.42, "HSE06": 0.14, "DD-PBE0": 0.19, "HISS": 0.41, "HSE06, relaxed": 0.14}, {"member": "cooled at 270 K/ps", "note": "Over 16 of 16 sites, with a standard error of about 0.13.", "r²SCAN": 0.15, "HSE06": -0.16, "DD-PBE0": -0.12, "HISS": 0.11, "HSE06, relaxed": -0.16}], "agreement": {"margin": 0.19, "all methods": {"on_each_member's_sign": {"agree": 0, "disagree": 0, "too_close_to_tell": 3}, "on_each_pair's_order": {"agree": 1, "disagree": 0, "too_close_to_tell": 2}}, "HSE06 against r²SCAN": {"on_each_member's_sign": {"agree": 0, "disagree": 0, "too_close_to_tell": 3}, "on_each_pair's_order": {"agree": 1, "disagree": 0, "too_close_to_tell": 2}, "mean_difference": -0.29, "mean_absolute_difference_as_percent_of_the_mean_size": 106.1, "mean_absolute_difference_in_changes_between_members_as_percent_of_their_mean_size": null}, "DD-PBE0 against r²SCAN": {"on_each_member's_sign": {"agree": 0, "disagree": 0, "too_close_to_tell": 3}, "on_each_pair's_order": {"agree": 1, "disagree": 0, "too_close_to_tell": 2}, "mean_difference": -0.247, "mean_absolute_difference_as_percent_of_the_mean_size": 90.2, "mean_absolute_difference_in_changes_between_members_as_percent_of_their_mean_size": null}, "HISS against r²SCAN": {"on_each_member's_sign": {"agree": 2, "disagree": 0, "too_close_to_tell": 1}, "on_each_pair's_order": {"agree": 1, "disagree": 0, "too_close_to_tell": 2}, "mean_difference": -0.02, "mean_absolute_difference_as_percent_of_the_mean_size": 7.3, "mean_absolute_difference_in_changes_between_members_as_percent_of_their_mean_size": null}, "HSE06, relaxed against r²SCAN": {"on_each_member's_sign": {"agree": 0, "disagree": 0, "too_close_to_tell": 3}, "on_each_pair's_order": {"agree": 1, "disagree": 0, "too_close_to_tell": 2}, "mean_difference": -0.29, "mean_absolute_difference_as_percent_of_the_mean_size": 106.1, "mean_absolute_difference_in_changes_between_members_as_percent_of_their_mean_size": null}}}, {"quantity": "the mean over sites of the formation energy at charge +1, in eV", "methods_and_checks": ["Plane-wave PAW DFT in our DFT code, in periodic amorphous cells of about 72 metal atoms that a learned potential quenched and r²SCAN relaxed. r²SCAN found the structures, and the hybrids are single points there. DD-PBE0 has 1/ε∞ of exact exchange, and HISS is a double range-separated hybrid. Each site is an O that was chosen at random, apart from its cell's others. \"HSE06, relaxed\" is no single point, but has each structure converged again in HSE06. At each charge DFT relaxed starting structures about the site. Where a first round of those gave a form of the wanted sort, with an even number of electrons, a learned potential proposed more. The lowest form of that sort was taken, which needn't be the lowest in the cell. Where hops were searched, it then settled, step by step, into any lower minimum that it reaches with its charge kept, either over less than 0.2 eV or, if that minimum is no hop away, by a way no higher than its lowest hop. The film wasn't annealed about it. At −1 it's the ion N³⁻ at the chosen O's site, or within 2.5 Å of it. At 0 that N has one hole, and at +1 it's bonded to a neighbouring O, wherever the two then lie. A lone N with two holes, or one that is bonded to several O, wasn't searched. A single hole counts as trapped if two atoms have at least 0.45 of its spin in r²SCAN, by Hirshfeld's moments. r²SCAN tends to spread a hole, and to distort the film too little about it. It may find none where a hybrid would, and the hybrids' single points may bind one too weakly. That, or a missed form, would make the correlation energy U too low. A formation energy has the Fermi level at the same method's conduction edge, counts N from ½N₂ and O from ½O₂ at rest, and has Kumagai and Oba's correction for a charge's images. A level (q/q′) is the Fermi level at which those charges' lowest forms tie. Unless they say otherwise, levels are counted from the same method's conduction edge in the perfect cell, with its atoms at rest, so a positive one is in the band. The valence edge is that cell's highest filled level, and a level under it means that the holes would rather be in the band. Two charges' forms may lie at different places, and what is calculated from both then includes the energy of that move. A site that has no such form, as one that traps nothing, has no value. Two sites that lead to one form count once. The methods share their sites, so they can agree on a difference that is only the sites' scatter. At 30 sites of ten such defects in three compositions, r²SCAN's search was repeated with up to twice the starts and other random shakes. Of their 55 forms, 51 kept their energy within 0.05 eV. The other four differed by 0.3 to 0.5 eV (20 to 35% of r²SCAN's mean gap), two each way, so a search can miss a lower form. In cells four times as large, relaxed again in r²SCAN at the lower cutoff and with no new search, 55 formation energies moved by 0.13 eV, and 39 levels by 0.12 (root mean squares; both about 9% of that gap). Those of charged added O, of two holes and of two trapped electrons moved by up to 0.5. At the same structures, 16 r²SCAN levels differed in VASP by 0.04 eV, and 47 formation energies by 0.08 (root mean squares; 3 and 6% of that gap). From each method's conduction edge, 27 two-electron levels of added O, and of N, F or Cl in an O's place, lay on average 0.60 eV higher in r²SCAN than in the RPA with G₀W₀'s edge, and 0.42 higher in HSE06 (20 and 14% of G₀W₀'s gap). DD-PBE0's and HISS's differed from the RPA's by 2 and 4% of it (root mean squares). No energy or level of this defect in an amorphous film was compared with a measurement, so those and their trends with composition are unchecked. In crystals, the enthalpies of making Zn₃N₂, GaN and InN from their metals' oxides and N₂, with O₂ given off, were compared with measured ones, at 298 K and with r²SCAN's harmonic modes. HSE06's were 8% too low (0.39 eV for each N; a root mean square), which misses our bar of 0.2 eV, DD-PBE0's 8%, r²SCAN's 6% and HISS's 3%. HSE06's changes between metals were off by 22% of the measured changes, within our bar of 50%. In crystalline ZnO, the (0/−1) level's depth under the conduction edge was compared with a measured optical threshold. HSE06's was 45% too shallow (0.95 eV), which misses our bar of 0.3 eV, r²SCAN's 72%, DD-PBE0's 30% and HISS's 27%, though a threshold can overstate a level's depth. There HSE06 puts most of the neutral form's hole on N, as is observed. The level's change between oxides is unchecked. HSE06's gap of amorphous InGaZnO₄ is 21% under measured ones, and DD-PBE0's and HISS's are 8 to 9% over."], "members": [{"member": "cooled at 3 K/ps", "note": "Over 14 of 16 sites, with a standard error of about 0.10.", "r²SCAN": 5.46, "HSE06": 5.62, "DD-PBE0": 6.06, "HISS": 6.28, "HSE06, relaxed": 5.64}, {"member": "cooled at 10 K/ps", "note": "Over 31 of 32 sites, with a standard error of about 0.08.", "r²SCAN": 5.58, "HSE06": 5.72, "DD-PBE0": 6.16, "HISS": 6.35, "HSE06, relaxed": 5.74}, {"member": "cooled at 270 K/ps", "note": "Over 16 of 16 sites, with a standard error of about 0.12.", "r²SCAN": 5.37, "HSE06": 5.52, "DD-PBE0": 5.98, "HISS": 6.19, "HSE06, relaxed": 5.53}], "agreement": {"margin": 0.17, "all methods": {"on_each_member's_sign": {"agree": 3, "disagree": 0}, "on_each_pair's_order": {"agree": 0, "disagree": 0, "too_close_to_tell": 3}}, "HSE06 against r²SCAN": {"on_each_member's_sign": {"agree": 3, "disagree": 0}, "on_each_pair's_order": {"agree": 1, "disagree": 0, "too_close_to_tell": 2}, "mean_difference": 0.15, "mean_absolute_difference_as_percent_of_the_mean_size": 2.7, "mean_absolute_difference_in_changes_between_members_as_percent_of_their_mean_size": null}, "DD-PBE0 against r²SCAN": {"on_each_member's_sign": {"agree": 3, "disagree": 0}, "on_each_pair's_order": {"agree": 1, "disagree": 0, "too_close_to_tell": 2}, "mean_difference": 0.597, "mean_absolute_difference_as_percent_of_the_mean_size": 10.9, "mean_absolute_difference_in_changes_between_members_as_percent_of_their_mean_size": null}, "HISS against r²SCAN": {"on_each_member's_sign": {"agree": 3, "disagree": 0}, "on_each_pair's_order": {"agree": 0, "disagree": 0, "too_close_to_tell": 3}, "mean_difference": 0.803, "mean_absolute_difference_as_percent_of_the_mean_size": 14.7, "mean_absolute_difference_in_changes_between_members_as_percent_of_their_mean_size": null}, "HSE06, relaxed against r²SCAN": {"on_each_member's_sign": {"agree": 3, "disagree": 0}, "on_each_pair's_order": {"agree": 1, "disagree": 0, "too_close_to_tell": 2}, "mean_difference": 0.167, "mean_absolute_difference_as_percent_of_the_mean_size": 3.0, "mean_absolute_difference_in_changes_between_members_as_percent_of_their_mean_size": null}}}, {"quantity": "the mean over sites of the formation energy at charge 0, in eV", "methods_and_checks": ["Plane-wave PAW DFT in our DFT code, in periodic amorphous cells of about 72 metal atoms that a learned potential quenched and r²SCAN relaxed. r²SCAN found the structures, and the hybrids are single points there. DD-PBE0 has 1/ε∞ of exact exchange, and HISS is a double range-separated hybrid. Each site is an O that was chosen at random, apart from its cell's others. \"HSE06, relaxed\" is no single point, but has each structure converged again in HSE06. At each charge DFT relaxed starting structures about the site. Where a first round of those gave a form of the wanted sort, with an even number of electrons, a learned potential proposed more. The lowest form of that sort was taken, which needn't be the lowest in the cell. Where hops were searched, it then settled, step by step, into any lower minimum that it reaches with its charge kept, either over less than 0.2 eV or, if that minimum is no hop away, by a way no higher than its lowest hop. The film wasn't annealed about it. At −1 it's the ion N³⁻ at the chosen O's site, or within 2.5 Å of it. At 0 that N has one hole, and at +1 it's bonded to a neighbouring O, wherever the two then lie. A lone N with two holes, or one that is bonded to several O, wasn't searched. A single hole counts as trapped if two atoms have at least 0.45 of its spin in r²SCAN, by Hirshfeld's moments. r²SCAN tends to spread a hole, and to distort the film too little about it. It may find none where a hybrid would, and the hybrids' single points may bind one too weakly. That, or a missed form, would make the correlation energy U too low. A formation energy has the Fermi level at the same method's conduction edge, counts N from ½N₂ and O from ½O₂ at rest, and has Kumagai and Oba's correction for a charge's images. A level (q/q′) is the Fermi level at which those charges' lowest forms tie. Unless they say otherwise, levels are counted from the same method's conduction edge in the perfect cell, with its atoms at rest, so a positive one is in the band. The valence edge is that cell's highest filled level, and a level under it means that the holes would rather be in the band. Two charges' forms may lie at different places, and what is calculated from both then includes the energy of that move. A site that has no such form, as one that traps nothing, has no value. Two sites that lead to one form count once. The methods share their sites, so they can agree on a difference that is only the sites' scatter. At 30 sites of ten such defects in three compositions, r²SCAN's search was repeated with up to twice the starts and other random shakes. Of their 55 forms, 51 kept their energy within 0.05 eV. The other four differed by 0.3 to 0.5 eV (20 to 35% of r²SCAN's mean gap), two each way, so a search can miss a lower form. In cells four times as large, relaxed again in r²SCAN at the lower cutoff and with no new search, 55 formation energies moved by 0.13 eV, and 39 levels by 0.12 (root mean squares; both about 9% of that gap). Those of charged added O, of two holes and of two trapped electrons moved by up to 0.5. At the same structures, 16 r²SCAN levels differed in VASP by 0.04 eV, and 47 formation energies by 0.08 (root mean squares; 3 and 6% of that gap). From each method's conduction edge, 27 two-electron levels of added O, and of N, F or Cl in an O's place, lay on average 0.60 eV higher in r²SCAN than in the RPA with G₀W₀'s edge, and 0.42 higher in HSE06 (20 and 14% of G₀W₀'s gap). DD-PBE0's and HISS's differed from the RPA's by 2 and 4% of it (root mean squares). No energy or level of this defect in an amorphous film was compared with a measurement, so those and their trends with composition are unchecked. In crystals, the enthalpies of making Zn₃N₂, GaN and InN from their metals' oxides and N₂, with O₂ given off, were compared with measured ones, at 298 K and with r²SCAN's harmonic modes. HSE06's were 8% too low (0.39 eV for each N; a root mean square), which misses our bar of 0.2 eV, DD-PBE0's 8%, r²SCAN's 6% and HISS's 3%. HSE06's changes between metals were off by 22% of the measured changes, within our bar of 50%. In crystalline ZnO, the (0/−1) level's depth under the conduction edge was compared with a measured optical threshold. HSE06's was 45% too shallow (0.95 eV), which misses our bar of 0.3 eV, r²SCAN's 72%, DD-PBE0's 30% and HISS's 27%, though a threshold can overstate a level's depth. There HSE06 puts most of the neutral form's hole on N, as is observed. The level's change between oxides is unchecked. HSE06's gap of amorphous InGaZnO₄ is 21% under measured ones, and DD-PBE0's and HISS's are 8 to 9% over."], "members": [{"member": "cooled at 3 K/ps", "note": "Over 16 of 16 sites, with a standard error of about 0.05.", "r²SCAN": 4.59, "HSE06": 4.7, "DD-PBE0": 4.71, "HISS": 4.8, "HSE06, relaxed": 4.69}, {"member": "cooled at 10 K/ps", "note": "Over 32 of 32 sites, with a standard error of about 0.04.", "r²SCAN": 4.62, "HSE06": 4.71, "DD-PBE0": 4.72, "HISS": 4.79, "HSE06, relaxed": 4.71}, {"member": "cooled at 270 K/ps", "note": "Over 16 of 16 sites, with a standard error of about 0.06.", "r²SCAN": 4.63, "HSE06": 4.74, "DD-PBE0": 4.76, "HISS": 4.85, "HSE06, relaxed": 4.73}], "agreement": {"margin": 0.08, "all methods": {"on_each_member's_sign": {"agree": 3, "disagree": 0}, "on_each_pair's_order": {"agree": 0, "disagree": 0, "too_close_to_tell": 3}}, "HSE06 against r²SCAN": {"on_each_member's_sign": {"agree": 3, "disagree": 0}, "on_each_pair's_order": {"agree": 0, "disagree": 0, "too_close_to_tell": 3}, "mean_difference": 0.103, "mean_absolute_difference_as_percent_of_the_mean_size": 2.2, "mean_absolute_difference_in_changes_between_members_as_percent_of_their_mean_size": null}, "DD-PBE0 against r²SCAN": {"on_each_member's_sign": {"agree": 3, "disagree": 0}, "on_each_pair's_order": {"agree": 0, "disagree": 0, "too_close_to_tell": 3}, "mean_difference": 0.117, "mean_absolute_difference_as_percent_of_the_mean_size": 2.5, "mean_absolute_difference_in_changes_between_members_as_percent_of_their_mean_size": null}, "HISS against r²SCAN": {"on_each_member's_sign": {"agree": 3, "disagree": 0}, "on_each_pair's_order": {"agree": 0, "disagree": 0, "too_close_to_tell": 3}, "mean_difference": 0.2, "mean_absolute_difference_as_percent_of_the_mean_size": 4.3, "mean_absolute_difference_in_changes_between_members_as_percent_of_their_mean_size": null}, "HSE06, relaxed against r²SCAN": {"on_each_member's_sign": {"agree": 3, "disagree": 0}, "on_each_pair's_order": {"agree": 0, "disagree": 0, "too_close_to_tell": 3}, "mean_difference": 0.0967, "mean_absolute_difference_as_percent_of_the_mean_size": 2.1, "mean_absolute_difference_in_changes_between_members_as_percent_of_their_mean_size": null}}}, {"quantity": "the mean over sites of the formation energy at charge −1, in eV", "methods_and_checks": ["Plane-wave PAW DFT in our DFT code, in periodic amorphous cells of about 72 metal atoms that a learned potential quenched and r²SCAN relaxed. r²SCAN found the structures, and the hybrids are single points there. DD-PBE0 has 1/ε∞ of exact exchange, and HISS is a double range-separated hybrid. Each site is an O that was chosen at random, apart from its cell's others. \"HSE06, relaxed\" is no single point, but has each structure converged again in HSE06. At each charge DFT relaxed starting structures about the site. Where a first round of those gave a form of the wanted sort, with an even number of electrons, a learned potential proposed more. The lowest form of that sort was taken, which needn't be the lowest in the cell. Where hops were searched, it then settled, step by step, into any lower minimum that it reaches with its charge kept, either over less than 0.2 eV or, if that minimum is no hop away, by a way no higher than its lowest hop. The film wasn't annealed about it. At −1 it's the ion N³⁻ at the chosen O's site, or within 2.5 Å of it. At 0 that N has one hole, and at +1 it's bonded to a neighbouring O, wherever the two then lie. A lone N with two holes, or one that is bonded to several O, wasn't searched. A single hole counts as trapped if two atoms have at least 0.45 of its spin in r²SCAN, by Hirshfeld's moments. r²SCAN tends to spread a hole, and to distort the film too little about it. It may find none where a hybrid would, and the hybrids' single points may bind one too weakly. That, or a missed form, would make the correlation energy U too low. A formation energy has the Fermi level at the same method's conduction edge, counts N from ½N₂ and O from ½O₂ at rest, and has Kumagai and Oba's correction for a charge's images. A level (q/q′) is the Fermi level at which those charges' lowest forms tie. Unless they say otherwise, levels are counted from the same method's conduction edge in the perfect cell, with its atoms at rest, so a positive one is in the band. The valence edge is that cell's highest filled level, and a level under it means that the holes would rather be in the band. Two charges' forms may lie at different places, and what is calculated from both then includes the energy of that move. A site that has no such form, as one that traps nothing, has no value. Two sites that lead to one form count once. The methods share their sites, so they can agree on a difference that is only the sites' scatter. At 30 sites of ten such defects in three compositions, r²SCAN's search was repeated with up to twice the starts and other random shakes. Of their 55 forms, 51 kept their energy within 0.05 eV. The other four differed by 0.3 to 0.5 eV (20 to 35% of r²SCAN's mean gap), two each way, so a search can miss a lower form. In cells four times as large, relaxed again in r²SCAN at the lower cutoff and with no new search, 55 formation energies moved by 0.13 eV, and 39 levels by 0.12 (root mean squares; both about 9% of that gap). Those of charged added O, of two holes and of two trapped electrons moved by up to 0.5. At the same structures, 16 r²SCAN levels differed in VASP by 0.04 eV, and 47 formation energies by 0.08 (root mean squares; 3 and 6% of that gap). From each method's conduction edge, 27 two-electron levels of added O, and of N, F or Cl in an O's place, lay on average 0.60 eV higher in r²SCAN than in the RPA with G₀W₀'s edge, and 0.42 higher in HSE06 (20 and 14% of G₀W₀'s gap). DD-PBE0's and HISS's differed from the RPA's by 2 and 4% of it (root mean squares). No energy or level of this defect in an amorphous film was compared with a measurement, so those and their trends with composition are unchecked. In crystals, the enthalpies of making Zn₃N₂, GaN and InN from their metals' oxides and N₂, with O₂ given off, were compared with measured ones, at 298 K and with r²SCAN's harmonic modes. HSE06's were 8% too low (0.39 eV for each N; a root mean square), which misses our bar of 0.2 eV, DD-PBE0's 8%, r²SCAN's 6% and HISS's 3%. HSE06's changes between metals were off by 22% of the measured changes, within our bar of 50%. In crystalline ZnO, the (0/−1) level's depth under the conduction edge was compared with a measured optical threshold. HSE06's was 45% too shallow (0.95 eV), which misses our bar of 0.3 eV, r²SCAN's 72%, DD-PBE0's 30% and HISS's 27%, though a threshold can overstate a level's depth. There HSE06 puts most of the neutral form's hole on N, as is observed. The level's change between oxides is unchecked. HSE06's gap of amorphous InGaZnO₄ is 21% under measured ones, and DD-PBE0's and HISS's are 8 to 9% over."], "members": [{"member": "cooled at 3 K/ps", "note": "Over 16 of 16 sites, with a standard error of about 0.07.", "r²SCAN": 3.96, "HSE06": 3.73, "DD-PBE0": 3.36, "HISS": 3.55, "HSE06, relaxed": 3.69}, {"member": "cooled at 10 K/ps", "note": "Over 32 of 32 sites, with a standard error of about 0.04.", "r²SCAN": 4.11, "HSE06": 3.87, "DD-PBE0": 3.49, "HISS": 3.67, "HSE06, relaxed": 3.83}, {"member": "cooled at 270 K/ps", "note": "Over 16 of 16 sites, with a standard error of about 0.09.", "r²SCAN": 4.05, "HSE06": 3.81, "DD-PBE0": 3.42, "HISS": 3.62, "HSE06, relaxed": 3.77}], "agreement": {"margin": 0.12, "all methods": {"on_each_member's_sign": {"agree": 3, "disagree": 0}, "on_each_pair's_order": {"agree": 0, "disagree": 0, "too_close_to_tell": 3}}, "HSE06 against r²SCAN": {"on_each_member's_sign": {"agree": 3, "disagree": 0}, "on_each_pair's_order": {"agree": 1, "disagree": 0, "too_close_to_tell": 2}, "mean_difference": -0.237, "mean_absolute_difference_as_percent_of_the_mean_size": 5.9, "mean_absolute_difference_in_changes_between_members_as_percent_of_their_mean_size": null}, "DD-PBE0 against r²SCAN": {"on_each_member's_sign": {"agree": 3, "disagree": 0}, "on_each_pair's_order": {"agree": 1, "disagree": 0, "too_close_to_tell": 2}, "mean_difference": -0.617, "mean_absolute_difference_as_percent_of_the_mean_size": 15.3, "mean_absolute_difference_in_changes_between_members_as_percent_of_their_mean_size": null}, "HISS against r²SCAN": {"on_each_member's_sign": {"agree": 3, "disagree": 0}, "on_each_pair's_order": {"agree": 0, "disagree": 0, "too_close_to_tell": 3}, "mean_difference": -0.427, "mean_absolute_difference_as_percent_of_the_mean_size": 10.6, "mean_absolute_difference_in_changes_between_members_as_percent_of_their_mean_size": null}, "HSE06, relaxed against r²SCAN": {"on_each_member's_sign": {"agree": 3, "disagree": 0}, "on_each_pair's_order": {"agree": 1, "disagree": 0, "too_close_to_tell": 2}, "mean_difference": -0.277, "mean_absolute_difference_as_percent_of_the_mean_size": 6.8, "mean_absolute_difference_in_changes_between_members_as_percent_of_their_mean_size": null}}}, {"quantity": "the mean over sites of the energy of filling the same site's vacancy from ½N₂, from charge 0 to −1, with electrons at the conduction edge, in eV", "methods_and_checks": ["Plane-wave PAW DFT in our DFT code, in periodic amorphous cells of about 72 metal atoms that a learned potential quenched and r²SCAN relaxed. r²SCAN found the structures, and the hybrids are single points there. DD-PBE0 has 1/ε∞ of exact exchange, and HISS is a double range-separated hybrid. Each site is an O that was chosen at random, apart from its cell's others. \"HSE06, relaxed\" is no single point, but has each structure converged again in HSE06. At each charge DFT relaxed starting structures about the site. Where a first round of those gave a form of the wanted sort, with an even number of electrons, a learned potential proposed more. The lowest form of that sort was taken, which needn't be the lowest in the cell. Where hops were searched, it then settled, step by step, into any lower minimum that it reaches with its charge kept, either over less than 0.2 eV or, if that minimum is no hop away, by a way no higher than its lowest hop. The film wasn't annealed about it. At −1 it's the ion N³⁻ at the chosen O's site, or within 2.5 Å of it. At 0 that N has one hole, and at +1 it's bonded to a neighbouring O, wherever the two then lie. A lone N with two holes, or one that is bonded to several O, wasn't searched. A single hole counts as trapped if two atoms have at least 0.45 of its spin in r²SCAN, by Hirshfeld's moments. r²SCAN tends to spread a hole, and to distort the film too little about it. It may find none where a hybrid would, and the hybrids' single points may bind one too weakly. That, or a missed form, would make the correlation energy U too low. A formation energy has the Fermi level at the same method's conduction edge, counts N from ½N₂ and O from ½O₂ at rest, and has Kumagai and Oba's correction for a charge's images. A level (q/q′) is the Fermi level at which those charges' lowest forms tie. Unless they say otherwise, levels are counted from the same method's conduction edge in the perfect cell, with its atoms at rest, so a positive one is in the band. The valence edge is that cell's highest filled level, and a level under it means that the holes would rather be in the band. Two charges' forms may lie at different places, and what is calculated from both then includes the energy of that move. A site that has no such form, as one that traps nothing, has no value. Two sites that lead to one form count once. The methods share their sites, so they can agree on a difference that is only the sites' scatter. At 30 sites of ten such defects in three compositions, r²SCAN's search was repeated with up to twice the starts and other random shakes. Of their 55 forms, 51 kept their energy within 0.05 eV. The other four differed by 0.3 to 0.5 eV (20 to 35% of r²SCAN's mean gap), two each way, so a search can miss a lower form. In cells four times as large, relaxed again in r²SCAN at the lower cutoff and with no new search, 55 formation energies moved by 0.13 eV, and 39 levels by 0.12 (root mean squares; both about 9% of that gap). Those of charged added O, of two holes and of two trapped electrons moved by up to 0.5. At the same structures, 16 r²SCAN levels differed in VASP by 0.04 eV, and 47 formation energies by 0.08 (root mean squares; 3 and 6% of that gap). From each method's conduction edge, 27 two-electron levels of added O, and of N, F or Cl in an O's place, lay on average 0.60 eV higher in r²SCAN than in the RPA with G₀W₀'s edge, and 0.42 higher in HSE06 (20 and 14% of G₀W₀'s gap). DD-PBE0's and HISS's differed from the RPA's by 2 and 4% of it (root mean squares). No energy or level of this defect in an amorphous film was compared with a measurement, so those and their trends with composition are unchecked. In crystals, the enthalpies of making Zn₃N₂, GaN and InN from their metals' oxides and N₂, with O₂ given off, were compared with measured ones, at 298 K and with r²SCAN's harmonic modes. HSE06's were 8% too low (0.39 eV for each N; a root mean square), which misses our bar of 0.2 eV, DD-PBE0's 8%, r²SCAN's 6% and HISS's 3%. HSE06's changes between metals were off by 22% of the measured changes, within our bar of 50%. In crystalline ZnO, the (0/−1) level's depth under the conduction edge was compared with a measured optical threshold. HSE06's was 45% too shallow (0.95 eV), which misses our bar of 0.3 eV, r²SCAN's 72%, DD-PBE0's 30% and HISS's 27%, though a threshold can overstate a level's depth. There HSE06 puts most of the neutral form's hole on N, as is observed. The level's change between oxides is unchecked. HSE06's gap of amorphous InGaZnO₄ is 21% under measured ones, and DD-PBE0's and HISS's are 8 to 9% over."], "members": [{"member": "cooled at 3 K/ps", "note": "Over 16 of 16 sites, with a standard error of about 0.13.", "r²SCAN": 0.16, "HSE06": 0.1, "DD-PBE0": -0.33, "HISS": -0.53, "HSE06, relaxed": 0.07}, {"member": "cooled at 10 K/ps", "note": "Over 30 of 32 sites, with a standard error of about 0.08.", "r²SCAN": 0.33, "HSE06": 0.27, "DD-PBE0": -0.17, "HISS": -0.36, "HSE06, relaxed": 0.24}, {"member": "cooled at 270 K/ps", "note": "Over 11 of 16 sites, with a standard error of about 0.17. Those that have it needn't be typical.", "r²SCAN": 0.21, "HSE06": 0.17, "DD-PBE0": -0.29, "HISS": -0.48, "HSE06, relaxed": 0.15}], "agreement": {"margin": 0.23, "all methods": {"on_each_member's_sign": {"agree": 0, "disagree": 1, "too_close_to_tell": 2}, "on_each_pair's_order": {"agree": 0, "disagree": 0, "too_close_to_tell": 3}}, "HSE06 against r²SCAN": {"on_each_member's_sign": {"agree": 1, "disagree": 0, "too_close_to_tell": 2}, "on_each_pair's_order": {"agree": 0, "disagree": 0, "too_close_to_tell": 3}, "mean_difference": -0.0533, "mean_absolute_difference_as_percent_of_the_mean_size": 22.9, "mean_absolute_difference_in_changes_between_members_as_percent_of_their_mean_size": null}, "DD-PBE0 against r²SCAN": {"on_each_member's_sign": {"agree": 0, "disagree": 0, "too_close_to_tell": 3}, "on_each_pair's_order": {"agree": 0, "disagree": 0, "too_close_to_tell": 3}, "mean_difference": -0.497, "mean_absolute_difference_as_percent_of_the_mean_size": 212.9, "mean_absolute_difference_in_changes_between_members_as_percent_of_their_mean_size": null}, "HISS against r²SCAN": {"on_each_member's_sign": {"agree": 0, "disagree": 1, "too_close_to_tell": 2}, "on_each_pair's_order": {"agree": 0, "disagree": 0, "too_close_to_tell": 3}, "mean_difference": -0.69, "mean_absolute_difference_as_percent_of_the_mean_size": 295.7, "mean_absolute_difference_in_changes_between_members_as_percent_of_their_mean_size": null}, "HSE06, relaxed against r²SCAN": {"on_each_member's_sign": {"agree": 1, "disagree": 0, "too_close_to_tell": 2}, "on_each_pair's_order": {"agree": 0, "disagree": 0, "too_close_to_tell": 3}, "mean_difference": -0.08, "mean_absolute_difference_as_percent_of_the_mean_size": 34.3, "mean_absolute_difference_in_changes_between_members_as_percent_of_their_mean_size": null}}}, {"quantity": "the mean over sites of the energy of filling the same site's vacancy from ½N₂, from charge +2 to −1, with electrons at the conduction edge, in eV", "methods_and_checks": ["Plane-wave PAW DFT in our DFT code, in periodic amorphous cells of about 72 metal atoms that a learned potential quenched and r²SCAN relaxed. r²SCAN found the structures, and the hybrids are single points there. DD-PBE0 has 1/ε∞ of exact exchange, and HISS is a double range-separated hybrid. Each site is an O that was chosen at random, apart from its cell's others. \"HSE06, relaxed\" is no single point, but has each structure converged again in HSE06. At each charge DFT relaxed starting structures about the site. Where a first round of those gave a form of the wanted sort, with an even number of electrons, a learned potential proposed more. The lowest form of that sort was taken, which needn't be the lowest in the cell. Where hops were searched, it then settled, step by step, into any lower minimum that it reaches with its charge kept, either over less than 0.2 eV or, if that minimum is no hop away, by a way no higher than its lowest hop. The film wasn't annealed about it. At −1 it's the ion N³⁻ at the chosen O's site, or within 2.5 Å of it. At 0 that N has one hole, and at +1 it's bonded to a neighbouring O, wherever the two then lie. A lone N with two holes, or one that is bonded to several O, wasn't searched. A single hole counts as trapped if two atoms have at least 0.45 of its spin in r²SCAN, by Hirshfeld's moments. r²SCAN tends to spread a hole, and to distort the film too little about it. It may find none where a hybrid would, and the hybrids' single points may bind one too weakly. That, or a missed form, would make the correlation energy U too low. A formation energy has the Fermi level at the same method's conduction edge, counts N from ½N₂ and O from ½O₂ at rest, and has Kumagai and Oba's correction for a charge's images. A level (q/q′) is the Fermi level at which those charges' lowest forms tie. Unless they say otherwise, levels are counted from the same method's conduction edge in the perfect cell, with its atoms at rest, so a positive one is in the band. The valence edge is that cell's highest filled level, and a level under it means that the holes would rather be in the band. Two charges' forms may lie at different places, and what is calculated from both then includes the energy of that move. A site that has no such form, as one that traps nothing, has no value. Two sites that lead to one form count once. The methods share their sites, so they can agree on a difference that is only the sites' scatter. At 30 sites of ten such defects in three compositions, r²SCAN's search was repeated with up to twice the starts and other random shakes. Of their 55 forms, 51 kept their energy within 0.05 eV. The other four differed by 0.3 to 0.5 eV (20 to 35% of r²SCAN's mean gap), two each way, so a search can miss a lower form. In cells four times as large, relaxed again in r²SCAN at the lower cutoff and with no new search, 55 formation energies moved by 0.13 eV, and 39 levels by 0.12 (root mean squares; both about 9% of that gap). Those of charged added O, of two holes and of two trapped electrons moved by up to 0.5. At the same structures, 16 r²SCAN levels differed in VASP by 0.04 eV, and 47 formation energies by 0.08 (root mean squares; 3 and 6% of that gap). From each method's conduction edge, 27 two-electron levels of added O, and of N, F or Cl in an O's place, lay on average 0.60 eV higher in r²SCAN than in the RPA with G₀W₀'s edge, and 0.42 higher in HSE06 (20 and 14% of G₀W₀'s gap). DD-PBE0's and HISS's differed from the RPA's by 2 and 4% of it (root mean squares). No energy or level of this defect in an amorphous film was compared with a measurement, so those and their trends with composition are unchecked. In crystals, the enthalpies of making Zn₃N₂, GaN and InN from their metals' oxides and N₂, with O₂ given off, were compared with measured ones, at 298 K and with r²SCAN's harmonic modes. HSE06's were 8% too low (0.39 eV for each N; a root mean square), which misses our bar of 0.2 eV, DD-PBE0's 8%, r²SCAN's 6% and HISS's 3%. HSE06's changes between metals were off by 22% of the measured changes, within our bar of 50%. In crystalline ZnO, the (0/−1) level's depth under the conduction edge was compared with a measured optical threshold. HSE06's was 45% too shallow (0.95 eV), which misses our bar of 0.3 eV, r²SCAN's 72%, DD-PBE0's 30% and HISS's 27%, though a threshold can overstate a level's depth. There HSE06 puts most of the neutral form's hole on N, as is observed. The level's change between oxides is unchecked. HSE06's gap of amorphous InGaZnO₄ is 21% under measured ones, and DD-PBE0's and HISS's are 8 to 9% over."], "members": [{"member": "cooled at 3 K/ps", "note": "Over 14 of 16 sites, with a standard error of about 0.30.", "r²SCAN": 0.26, "HSE06": -0.2, "DD-PBE0": -1.42, "HISS": -1.47, "HSE06, relaxed": -0.29}, {"member": "cooled at 10 K/ps", "note": "Over 29 of 32 sites, with a standard error of about 0.12.", "r²SCAN": 0.64, "HSE06": 0.17, "DD-PBE0": -1.06, "HISS": -1.1, "HSE06, relaxed": 0.07}, {"member": "cooled at 270 K/ps", "note": "Over 11 of 16 sites, with a standard error of about 0.29. Those that have it needn't be typical.", "r²SCAN": 0.51, "HSE06": 0.05, "DD-PBE0": -1.22, "HISS": -1.2, "HSE06, relaxed": -0.04}], "agreement": {"margin": 0.42, "all methods": {"on_each_member's_sign": {"agree": 0, "disagree": 2, "too_close_to_tell": 1}, "on_each_pair's_order": {"agree": 0, "disagree": 0, "too_close_to_tell": 3}}, "HSE06 against r²SCAN": {"on_each_member's_sign": {"agree": 0, "disagree": 0, "too_close_to_tell": 3}, "on_each_pair's_order": {"agree": 0, "disagree": 0, "too_close_to_tell": 3}, "mean_difference": -0.463, "mean_absolute_difference_as_percent_of_the_mean_size": 98.6, "mean_absolute_difference_in_changes_between_members_as_percent_of_their_mean_size": null}, "DD-PBE0 against r²SCAN": {"on_each_member's_sign": {"agree": 0, "disagree": 2, "too_close_to_tell": 1}, "on_each_pair's_order": {"agree": 0, "disagree": 0, "too_close_to_tell": 3}, "mean_difference": -1.7, "mean_absolute_difference_as_percent_of_the_mean_size": 362.4, "mean_absolute_difference_in_changes_between_members_as_percent_of_their_mean_size": null}, "HISS against r²SCAN": {"on_each_member's_sign": {"agree": 0, "disagree": 2, "too_close_to_tell": 1}, "on_each_pair's_order": {"agree": 0, "disagree": 0, "too_close_to_tell": 3}, "mean_difference": -1.73, "mean_absolute_difference_as_percent_of_the_mean_size": 367.4, "mean_absolute_difference_in_changes_between_members_as_percent_of_their_mean_size": null}, "HSE06, relaxed against r²SCAN": {"on_each_member's_sign": {"agree": 0, "disagree": 0, "too_close_to_tell": 3}, "on_each_pair's_order": {"agree": 0, "disagree": 0, "too_close_to_tell": 3}, "mean_difference": -0.557, "mean_absolute_difference_as_percent_of_the_mean_size": 118.4, "mean_absolute_difference_in_changes_between_members_as_percent_of_their_mean_size": null}}}]}